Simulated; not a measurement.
{"series": "on bare AlN(10-10): M(NMe₂)₄ dissociates at its bond to NMe₂", "what_changes": "the central atom M", "about": "These values are gathered from the members' own records, and the series may have further members that aren't given here. A pair of members is compared in the methods that have both. The methods disagree on it if two put it in opposite orders, each by more than any stated margin, and it's otherwise too close to tell if one is within that margin. Signs are counted likewise. A percentage is null where the mean size is within the margin. Agreement between methods doesn't show that they're right.", "quantities": [{"quantity": "the barrier from the lowest earlier minimum on the surface to the saddle, in eV", "methods_and_checks": ["Plane-wave PAW DFT on slabs in the DFT code, with no zero-point terms. A learned potential proposed the structures, r²SCAN+rVV10 converged them, and any other method is a single point on those. This sort of step missed our check against measurements. Against 2 measured activation energies of water's and methanol's sticking on Si(001), with zero-point terms added, r²SCAN+rVV10 was off by 0.45 eV on average (123% of their mean size), and too low in each. On the same structures the error was 0.27 eV (74%) in HSE06-D3(BJ), 0.33 eV (92%) in rev-vdW-DF2, 0.15 eV (40%) in RPBE. An apparent activation energy of sticking is only a rough measure of the saddle's energy from the gas. No precursor was checked. RPBE has no dispersion term, so can put a state that dispersion binds, as it does a large adsorbed molecule, far too high. The methods' agreement is therefore also counted without it."], "members": [{"member": "Hf", "note": "Its own record lists a doubt. Its path starts with one bond already parted, for which no saddle was located.", "r²SCAN+rVV10": 0.28, "HSE06-D3(BJ)": 0.29, "rev-vdW-DF2": 0.21, "RPBE": 0.12, "ωB97M-V": 0.32}, {"member": "Ti", "note": "Its own record lists a doubt.", "r²SCAN+rVV10": 1.06, "HSE06-D3(BJ)": 1.11, "rev-vdW-DF2": 1.03, "RPBE": 1.15, "ωB97M-V": 1.14}], "agreement": {"margin": 0.03, "all methods but RPBE": {"on_each_member's_sign": {"agree": 2, "disagree": 0}, "on_each_pair's_order": {"agree": 1, "disagree": 0}}, "all methods": {"on_each_member's_sign": {"agree": 2, "disagree": 0}, "on_each_pair's_order": {"agree": 1, "disagree": 0}}, "HSE06-D3(BJ) against r²SCAN+rVV10": {"on_each_member's_sign": {"agree": 2, "disagree": 0}, "on_each_pair's_order": {"agree": 1, "disagree": 0}, "mean_difference": 0.03, "mean_absolute_difference_as_percent_of_the_mean_size": 4.5, "mean_absolute_difference_in_changes_between_members_as_percent_of_their_mean_size": 5.1}, "rev-vdW-DF2 against r²SCAN+rVV10": {"on_each_member's_sign": {"agree": 2, "disagree": 0}, "on_each_pair's_order": {"agree": 1, "disagree": 0}, "mean_difference": -0.05, "mean_absolute_difference_as_percent_of_the_mean_size": 7.5, "mean_absolute_difference_in_changes_between_members_as_percent_of_their_mean_size": 5.1}, "ωB97M-V against r²SCAN+rVV10": {"on_each_member's_sign": {"agree": 2, "disagree": 0}, "on_each_pair's_order": {"agree": 1, "disagree": 0}, "mean_difference": 0.06, "mean_absolute_difference_as_percent_of_the_mean_size": 9.0, "mean_absolute_difference_in_changes_between_members_as_percent_of_their_mean_size": 5.1}, "RPBE against r²SCAN+rVV10": {"on_each_member's_sign": {"agree": 2, "disagree": 0}, "on_each_pair's_order": {"agree": 1, "disagree": 0}, "mean_difference": -0.035, "mean_absolute_difference_as_percent_of_the_mean_size": 18.7, "mean_absolute_difference_in_changes_between_members_as_percent_of_their_mean_size": 32.1}}}, {"quantity": "the largest rise on the whole way from the reactants to the products, any desorption included, in eV", "methods_and_checks": ["Plane-wave PAW DFT on slabs in the DFT code, with no zero-point terms. A learned potential proposed the structures, r²SCAN+rVV10 converged them, and any other method is a single point on those. This sort of step missed our check against measurements. Against 2 measured activation energies of water's and methanol's sticking on Si(001), with zero-point terms added, r²SCAN+rVV10 was off by 0.45 eV on average (123% of their mean size), and too low in each. On the same structures the error was 0.27 eV (74%) in HSE06-D3(BJ), 0.33 eV (92%) in rev-vdW-DF2, 0.15 eV (40%) in RPBE. An apparent activation energy of sticking is only a rough measure of the saddle's energy from the gas. No precursor was checked. RPBE has no dispersion term, so can put a state that dispersion binds, as it does a large adsorbed molecule, far too high. The methods' agreement is therefore also counted without it."], "members": [{"member": "Hf", "note": "Its own record lists a doubt. Its path starts with one bond already parted, for which no saddle was located.", "r²SCAN+rVV10": 0.28, "HSE06-D3(BJ)": 0.29, "rev-vdW-DF2": 0.21, "RPBE": 0.12, "ωB97M-V": 0.32}, {"member": "Ti", "note": "Its own record lists a doubt.", "r²SCAN+rVV10": 1.06, "HSE06-D3(BJ)": 1.11, "rev-vdW-DF2": 1.03, "RPBE": 1.15, "ωB97M-V": 1.14}], "agreement": {"margin": 0.03, "all methods but RPBE": {"on_each_member's_sign": {"agree": 2, "disagree": 0}, "on_each_pair's_order": {"agree": 1, "disagree": 0}}, "all methods": {"on_each_member's_sign": {"agree": 2, "disagree": 0}, "on_each_pair's_order": {"agree": 1, "disagree": 0}}, "HSE06-D3(BJ) against r²SCAN+rVV10": {"on_each_member's_sign": {"agree": 2, "disagree": 0}, "on_each_pair's_order": {"agree": 1, "disagree": 0}, "mean_difference": 0.03, "mean_absolute_difference_as_percent_of_the_mean_size": 4.5, "mean_absolute_difference_in_changes_between_members_as_percent_of_their_mean_size": 5.1}, "rev-vdW-DF2 against r²SCAN+rVV10": {"on_each_member's_sign": {"agree": 2, "disagree": 0}, "on_each_pair's_order": {"agree": 1, "disagree": 0}, "mean_difference": -0.05, "mean_absolute_difference_as_percent_of_the_mean_size": 7.5, "mean_absolute_difference_in_changes_between_members_as_percent_of_their_mean_size": 5.1}, "ωB97M-V against r²SCAN+rVV10": {"on_each_member's_sign": {"agree": 2, "disagree": 0}, "on_each_pair's_order": {"agree": 1, "disagree": 0}, "mean_difference": 0.06, "mean_absolute_difference_as_percent_of_the_mean_size": 9.0, "mean_absolute_difference_in_changes_between_members_as_percent_of_their_mean_size": 5.1}, "RPBE against r²SCAN+rVV10": {"on_each_member's_sign": {"agree": 2, "disagree": 0}, "on_each_pair's_order": {"agree": 1, "disagree": 0}, "mean_difference": -0.035, "mean_absolute_difference_as_percent_of_the_mean_size": 18.7, "mean_absolute_difference_in_changes_between_members_as_percent_of_their_mean_size": 32.1}}}, {"quantity": "the saddle's energy from the gas, in eV", "methods_and_checks": ["Plane-wave PAW DFT on slabs in the DFT code, with no zero-point terms. A learned potential proposed the structures, r²SCAN+rVV10 converged them, and any other method is a single point on those. This sort of step missed our check against measurements. Against 2 measured activation energies of water's and methanol's sticking on Si(001), with zero-point terms added, r²SCAN+rVV10 was off by 0.45 eV on average (123% of their mean size), and too low in each. On the same structures the error was 0.27 eV (74%) in HSE06-D3(BJ), 0.33 eV (92%) in rev-vdW-DF2, 0.15 eV (40%) in RPBE. An apparent activation energy of sticking is only a rough measure of the saddle's energy from the gas. No precursor was checked. RPBE has no dispersion term, so can put a state that dispersion binds, as it does a large adsorbed molecule, far too high. The methods' agreement is therefore also counted without it."], "members": [{"member": "Hf", "note": "Its own record lists a doubt. Its path starts with one bond already parted, for which no saddle was located.", "r²SCAN+rVV10": -5.12, "HSE06-D3(BJ)": -5.56, "rev-vdW-DF2": -4.59, "RPBE": -1.64, "ωB97M-V": -5.52}, {"member": "Ti", "note": "Its own record lists a doubt.", "r²SCAN+rVV10": -3.64, "HSE06-D3(BJ)": -4.0, "rev-vdW-DF2": -3.15, "RPBE": -0.32, "ωB97M-V": -3.87}], "agreement": {"margin": 0.03, "all methods but RPBE": {"on_each_member's_sign": {"agree": 2, "disagree": 0}, "on_each_pair's_order": {"agree": 1, "disagree": 0}}, "all methods": {"on_each_member's_sign": {"agree": 2, "disagree": 0}, "on_each_pair's_order": {"agree": 1, "disagree": 0}}, "HSE06-D3(BJ) against r²SCAN+rVV10": {"on_each_member's_sign": {"agree": 2, "disagree": 0}, "on_each_pair's_order": {"agree": 1, "disagree": 0}, "mean_difference": -0.4, "mean_absolute_difference_as_percent_of_the_mean_size": 9.1, "mean_absolute_difference_in_changes_between_members_as_percent_of_their_mean_size": 5.4}, "rev-vdW-DF2 against r²SCAN+rVV10": {"on_each_member's_sign": {"agree": 2, "disagree": 0}, "on_each_pair's_order": {"agree": 1, "disagree": 0}, "mean_difference": 0.51, "mean_absolute_difference_as_percent_of_the_mean_size": 11.6, "mean_absolute_difference_in_changes_between_members_as_percent_of_their_mean_size": 2.7}, "ωB97M-V against r²SCAN+rVV10": {"on_each_member's_sign": {"agree": 2, "disagree": 0}, "on_each_pair's_order": {"agree": 1, "disagree": 0}, "mean_difference": -0.315, "mean_absolute_difference_as_percent_of_the_mean_size": 7.2, "mean_absolute_difference_in_changes_between_members_as_percent_of_their_mean_size": 11.5}, "RPBE against r²SCAN+rVV10": {"on_each_member's_sign": {"agree": 2, "disagree": 0}, "on_each_pair's_order": {"agree": 1, "disagree": 0}, "mean_difference": 3.4, "mean_absolute_difference_as_percent_of_the_mean_size": 77.6, "mean_absolute_difference_in_changes_between_members_as_percent_of_their_mean_size": 10.8}}}, {"quantity": "the reaction energy, in eV", "methods_and_checks": ["Plane-wave PAW DFT on slabs in the DFT code, with no zero-point terms. A learned potential proposed the structures, r²SCAN+rVV10 converged them, and any other method is a single point on those. This sort of step missed our check against measurements. Against 2 measured activation energies of water's and methanol's sticking on Si(001), with zero-point terms added, r²SCAN+rVV10 was off by 0.45 eV on average (123% of their mean size), and too low in each. On the same structures the error was 0.27 eV (74%) in HSE06-D3(BJ), 0.33 eV (92%) in rev-vdW-DF2, 0.15 eV (40%) in RPBE. An apparent activation energy of sticking is only a rough measure of the saddle's energy from the gas. No precursor was checked. RPBE has no dispersion term, so can put a state that dispersion binds, as it does a large adsorbed molecule, far too high. The methods' agreement is therefore also counted without it."], "members": [{"member": "Hf", "note": "Its own record lists a doubt.", "r²SCAN+rVV10": -5.69, "HSE06-D3(BJ)": -6.15, "rev-vdW-DF2": -5.12, "RPBE": -2.14, "ωB97M-V": -6.04}, {"member": "Ti", "note": "Its own record lists a doubt.", "r²SCAN+rVV10": -4.92, "HSE06-D3(BJ)": -5.32, "rev-vdW-DF2": -4.42, "RPBE": -1.51, "ωB97M-V": -5.08}], "agreement": {"margin": 0.03, "all methods but RPBE": {"on_each_member's_sign": {"agree": 2, "disagree": 0}, "on_each_pair's_order": {"agree": 1, "disagree": 0}}, "all methods": {"on_each_member's_sign": {"agree": 2, "disagree": 0}, "on_each_pair's_order": {"agree": 1, "disagree": 0}}, "HSE06-D3(BJ) against r²SCAN+rVV10": {"on_each_member's_sign": {"agree": 2, "disagree": 0}, "on_each_pair's_order": {"agree": 1, "disagree": 0}, "mean_difference": -0.43, "mean_absolute_difference_as_percent_of_the_mean_size": 8.1, "mean_absolute_difference_in_changes_between_members_as_percent_of_their_mean_size": 7.8}, "rev-vdW-DF2 against r²SCAN+rVV10": {"on_each_member's_sign": {"agree": 2, "disagree": 0}, "on_each_pair's_order": {"agree": 1, "disagree": 0}, "mean_difference": 0.535, "mean_absolute_difference_as_percent_of_the_mean_size": 10.1, "mean_absolute_difference_in_changes_between_members_as_percent_of_their_mean_size": 9.1}, "ωB97M-V against r²SCAN+rVV10": {"on_each_member's_sign": {"agree": 2, "disagree": 0}, "on_each_pair's_order": {"agree": 1, "disagree": 0}, "mean_difference": -0.255, "mean_absolute_difference_as_percent_of_the_mean_size": 4.8, "mean_absolute_difference_in_changes_between_members_as_percent_of_their_mean_size": 24.7}, "RPBE against r²SCAN+rVV10": {"on_each_member's_sign": {"agree": 2, "disagree": 0}, "on_each_pair's_order": {"agree": 1, "disagree": 0}, "mean_difference": 3.48, "mean_absolute_difference_as_percent_of_the_mean_size": 65.6, "mean_absolute_difference_in_changes_between_members_as_percent_of_their_mean_size": 18.2}}}]}